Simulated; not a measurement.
{"formula": "Pb3Zr2TiO9", "space_group": "Cm", "property": "surface energy and band edges", "of": {"face": "(0 0 1)", "terminations": ["Zr, with 2 O at 0.15 Å, Pb at 1.93 Å, O at 2.14 Å and Zr at 4.18 Å beneath it as cut", "O, with Pb at 0.19 Å and 2 O at 1.86 Å beneath it as cut"]}, "method": {"name": "r²SCAN on a slab", "program": "dft"}, "notes": ["The cut breaks 5.7 Zr–O (2.07 Å) bonds per nm², besides 11.5 Pb–O (2.92 Å) contacts, for the two new faces together.", "The slab's two sides differ, so its energy and stress are their means, and any pair of numbers is in the order of the terminations.", "The slab is bare and stoichiometric. A learned potential (PET-OMat) chose its cut.", "The values leave out spin–orbit coupling.", "The remaining notes are on the crystal's structure and ground state.", "In a wide-gap oxide of Ti, V, Nb, Ta, Mo or W, the gap in r²SCAN is typically 0 to 15% below the measured edge of absorption, by our tests.", "With spin–orbit coupling a gap in r²SCAN is usually too narrow, so it needn't be nearer the real one than the gap without."], "caution": "Some of these results are doubtful; see the notes after them.", "values": {"mean_surface_energy_J_per_m2": null, "ionisation_energy_eV": null, "electron_affinity_eV": null}, "structure": {"cell": {"a": 5.96, "b": 5.84, "c": 12.179, "beta": 90.65}, "sites": [["Pb", "2a", 0, 0, 0], ["Pb", "2a", 0.0036, 0, 0.3425], ["Pb", "2a", 0.0024, 0, 0.6864], ["Zr", "2a", 0.4472, 0, 0.1843], ["Zr", "2a", 0.4486, 0, 0.5276], ["Ti", "2a", 0.4715, 0, 0.8564], ["O", "2a", 0.3997, 0, 0.0159], ["O", "2a", 0.403, 0, 0.7053], ["O", "2a", 0.4046, 0, 0.3602], ["O", "4b", 0.1586, 0.2517, 0.8633], ["O", "4b", 0.1656, 0.2363, 0.1965], ["O", "4b", 0.1679, 0.2369, 0.5393]], "relaxed_in": "r²SCAN", "starting_structure": "a calculated one from the Materials Project", "slab": {"atoms": 60, "thickness_A": 24.4, "surface_cell": {"a": 4.17, "b": 8.34, "gamma": 88.8}}}, "ground_state": {"method": "r²SCAN", "program": "dft", "energy_above_hull_meV_per_atom": 32, "magnetic_order": "none"}, "notes_on_the_results": {"notes": ["As cut, the slab has an electric field inside, from a polar cut or from charge that passes between its sides, and it wasn't relaxed. Another termination of this face needn't have one. Such a field tilts a slab's levels, and makes its energy depend on its thickness. So its figures are unreliable, and none is given as a value."], "on_the_method": {"known_error": "None applies, since it gives no value."}}, "run_times": {"this_property": ["The learned potential PET-OMat, first guess at the structure, which DFT may not use (15 atoms): 15 s on 4 vCPUs (AMD EPYC).", "The learned potential PET-OMat, screening and relaxations of candidate slabs, 5 runs (at most 128 atoms): from 2.5 min (1 face) to 10 min (12 faces) on 16 vCPUs, summing to 23 min.", "r²SCAN single point, 27 runs: from 12 s (30 atoms, 36 k-points) to 18 min (150 atoms, 35 k-points, cell with vacuum) on 16 vCPUs, summing to 75 min.", "r²SCAN single point, 5 runs: from 20 s (15 atoms, 70 k-points) to 31 s (30 atoms, 32 k-points) on 4 vCPUs (AMD EPYC), summing to 1.9 min.", "r²SCAN relaxation in a fixed cell (45 atoms, 8 k-points, cell with vacuum, 8 steps): 48 s on 16 vCPUs (AMD EPYC).", "r²SCAN single point with band energies (15 atoms, 36 k-points, bands at 1 k-point): 11 s on 4 vCPUs (AMD EPYC).", "HSE06 single point with band energies (15 atoms, 36 k-points, bands at 3 k-points): 28 s on 16 vCPUs (AMD EPYC).", "Together these used 27 vCPU-hours.", "These runs were for 10 cuts of its faces together."]}}